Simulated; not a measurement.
{"subject": "Segregation of H as an interstitial to the metastable form of the coincidence interface of Al3Sc(111) with N-terminated wurtzite AlN(000-1)", "series": ["Guests as interstitials at the metastable form of the coincidence interface of Al3Sc(111) with N-terminated wurtzite AlN(000-1), in which the guest changes", "H as an interstitial at the interfaces of Al3Sc (L12), in which the other material or the faces that meet changes"], "method": "Plane-wave PAW r²SCAN, at a cutoff of 510 eV, with no spin–orbit coupling, zero-point energy or entropy. The periodic cell has 212 sites and one guest for every 1.16 nm² of the interface, 11.6 Å from its images. Its size is fixed, and its second interface, whose atoms are held, is 16.5 Å away across the Al3Sc. The learned potential PET-MAD proposed forms at the interface from 66 starts. r²SCAN relaxed 7 of those forms, mostly the likeliest to be lowest. The perfect crystal, in a cell of 108 sites, was searched likewise. Throughout, the perfect crystal included, the guest is an added atom. It may prefer another sort of site, which isn't compared here. A guest beside a vacancy wasn't tried, and a large one may lie lower there. Nor was it tried on the sites of the AlN or inside that, where it may lie lower. Relaxations ran to 0.015 eV/Å, looser than the program's default, on 4 k-points with a Gaussian smearing of 0.25 eV. Each energy is a single point on 20 k-points, at a smearing of 0.15 eV, with a search for lower electronic states, extrapolated to no smearing. In those the program solves a few k-points and interpolates to the rest, which isn't its default, and the search's trials take a coarser mesh. The other cells' meshes are about as dense. The other methods are such single points on r²SCAN's lowest structures, scaled to their own volume of Al3Sc: PBEsol (480 eV, lengths × 0.9961) and RPBE (480 eV, lengths × 1.0128). Neighbours are an element's atoms up to 1.25 times as far as its nearest. A segregation energy is a form's energy less that of the guest's lowest form in the perfect crystal, so a negative one means that the interface binds it. Whether the guest would dissolve or precipitate isn't tested.", "known_errors": "In our tests on 6 cases at interfaces, twice the area moved the lowest segregation energy by 0.04 eV on average (8% of the mean size, and at most 0.11 eV), and the change in the work of separation by 0.07 eV on average (8% of the mean size, and at most 0.18 eV). Harder searches on other potentials found a form over 0.05 eV lower, in the bulk or at the interface, in none of 20 random cases, and on the faces in 4 of 20. None of those tests had a compound wire or SiO2. An added guest in a conducting compound has many forms. ", "lab_check": "Too few measurements could be compared to pass or fail our segregation energies at interfaces. Against the only one, a loosely measured enthalpy at Al's interface with Al₂O₃, r²SCAN bound the guest too weakly, by 57% of the measured size.", "clean_interface": {"method": "r²SCAN", "surface_cells_of_wire_and_partner": [4, 13], "angle_between_their_shortest_lattice_vectors_deg": 13.9, "wire_strain_percent": 0, "partner_principal_strains_percent": [3.2, 3.2], "wire_thickness_A": 16.5, "partner_thickness_A": 10.2, "wire_atoms_in_a_full_layer": 16, "wire_atoms_added_at_the_interface": 12, "wires_outer_layers": [{"atoms": 13, "spacing_from_the_partners_first_layer_A": 1.98}], "pairs_across_the_interface": {"Al-Al": {"shortest_A": 2.92}, "Al-N": {"shortest_A": 1.94, "within_2.3_A": {"pairs_per_nm2": 7.8, "mean_A": 1.95}}, "Sc-Al": {"shortest_A": 3.03, "within_3.49_A": {"pairs_per_nm2": 10.4, "mean_A": 3.23}}, "Sc-N": {"shortest_A": 2.09, "within_2.89_A": {"pairs_per_nm2": 3.5, "mean_A": 2.12}}}, "work_of_separation_J_m2": 3.6, "parted_face": "The faces keep the interface's own arrangement or number of atoms, so they aren't both perfect.", "work_of_adhesion_against_a_perfect_face_J_m2": 3.08, "work_of_parting_one_layer_within_the_wire_J_m2": 1.9, "found_by": "learned potentials' searches over translations and the number of the wire's formula units, with the lowest forms relaxed in r²SCAN. The orientation and termination were chosen, and the interface was kept sharp.", "antisites": "The clean interface already has Al on a site of the crystal's Sc (0.9 Å from the plane). Sites here are named by their atoms in the clean cell. So a guest or vacancy in such an atom's place is really on the other sublattice, and its binding includes that antisite's removal, while the other element in its place restores the crystal's order."}, "doubts": ["Some of these results are doubtful; see the notes after them."], "in_the_perfect_crystal": [{"form": "interstitial", "r²SCAN": {"nearest_site_of_the_clean_cell_A": 1.67, "guest_to_neighbours_A": {"Al": [1.81, 1.82], "Sc": [2.07, 2.07]}, "guest_Voronoi_volume_A3": 9.4, "largest_move_of_the_host_A": 0.14, "guest_Bader_charge_e": -1.11}}, {"form": "interstitial", "r²SCAN": {"nearest_site_of_the_clean_cell_A": 1.71, "guest_to_neighbours_A": {"Al": [1.84, 1.84, 1.85], "Sc": [1.92]}, "guest_Voronoi_volume_A3": 10.1, "largest_move_of_the_host_A": 0.13, "guest_Bader_charge_e": -1.16, "above_the_lowest_eV": 0.0}}], "at_the_interface": [{"form": "interstitial, 0.9 Å from the plane", "such_places_per_nm2": 0.86, "r²SCAN": {"nearest_site_of_the_clean_cell_A": 1.99, "guest_to_neighbours_A": {"Sc": [1.95, 1.96, 1.97], "N": [2.6, 2.62, 2.77]}, "guest_Voronoi_volume_A3": 11.9, "largest_move_of_the_host_A": 0.17, "guest_Bader_charge_e": -0.73, "segregation_energy_eV": -1.23}}, {"form": "interstitial, 0.6 Å from the plane", "such_places_per_nm2": 0.86, "r²SCAN": {"nearest_site_of_the_clean_cell_A": 1.92, "guest_to_neighbours_A": {"Sc": [1.91, 1.98], "Al": [1.94, 2.08], "N": [2.47, 2.48, 2.61]}, "guest_Voronoi_volume_A3": 11.2, "largest_move_of_the_host_A": 0.26, "guest_Bader_charge_e": -0.83, "segregation_energy_eV": -1.19}}, {"form": "interstitial, 1.2 Å from the plane", "such_places_per_nm2": 0.86, "r²SCAN": {"nearest_site_of_the_clean_cell_A": 1.75, "guest_to_neighbours_A": {"Al": [1.87, 2.22], "Sc": [2.02, 2.24]}, "guest_Voronoi_volume_A3": 12.8, "largest_move_of_the_host_A": 0.24, "guest_Bader_charge_e": -0.88, "segregation_energy_eV": -0.97}}, {"form": "interstitial, 0.9 Å from the plane", "such_places_per_nm2": 0.86, "r²SCAN": {"nearest_site_of_the_clean_cell_A": 1.86, "guest_to_neighbours_A": {"Al": [1.8], "Sc": [1.93, 1.96]}, "guest_Voronoi_volume_A3": 11.3, "largest_move_of_the_host_A": 0.11, "guest_Bader_charge_e": -0.85, "segregation_energy_eV": -0.95}}, {"form": "interstitial, 1.2 Å from the plane", "such_places_per_nm2": 0.86, "r²SCAN": {"nearest_site_of_the_clean_cell_A": 1.73, "guest_to_neighbours_A": {"Al": [1.86, 1.88], "Sc": [1.97]}, "guest_Voronoi_volume_A3": 13.1, "largest_move_of_the_host_A": 0.21, "guest_Bader_charge_e": -0.91, "segregation_energy_eV": -0.95}}, {"form": "interstitial, 0.9 Å from the plane", "such_places_per_nm2": 0.86, "r²SCAN": {"nearest_site_of_the_clean_cell_A": 1.63, "guest_to_neighbours_A": {"Al": [1.83, 1.85, 1.96]}, "guest_Voronoi_volume_A3": 10.7, "largest_move_of_the_host_A": 0.27, "guest_Bader_charge_e": -0.98, "segregation_energy_eV": -0.86}}], "lowest_form": {"segregation_energy_eV": {"r²SCAN": -1.23, "PBEsol": -1.09, "RPBE": -1.11}, "agreement": "The methods agree on the sign. In r²SCAN, PBEsol and RPBE the interface binds the guest. They span 0.14 eV, or 11% of the largest."}, "cohesion": {"method": "The cell is parted between its two materials by 13 Å of vacuum, with a dipole correction, and relaxed. The change in the work of separation is the guest's energy on the faces less that in its lowest form at the interface (Rice and Wang's measure), so a positive one strengthens it and a negative one embrittles it. This is ideal brittle parting, with no plasticity, and it matters only as far as the guest gathers there. r²SCAN relaxed 5 of the potential's forms on the faces. The two materials stay joined at the cell's second interface.", "lab_check": "This sort missed its lab check, of the sign of a guest's effect on adhesion. With the guest in the lowest form that counted on either face, r²SCAN (in some cases r²SCAN+rVV10) had the right sign in 12 of 13 cases where it lowers a measured adhesion, and in 6 of 11 where it raises one (3 of 11 before we found values on oxides' faces unsound, and stopped counting them). With the guest kept on the wire's face those were 9 of 13 and 9 of 11. Most of the measurements are loose, and a bare face can be far more reactive than a real one.", "doubts": ["Some of these results are doubtful; see the notes after them."], "with_the_guest_on_the_face_of_the_wire": {"form": "added, 0.8 Å beyond the outermost plane of the face of Al3Sc", "r²SCAN": {"guest_to_neighbours_A": {"Sc": [1.95, 1.99]}, "largest_move_of_the_host_A": 1.38, "guest_Bader_charge_e": -0.71, "change_in_work_function_eV": 0.23, "segregation_energy_eV": -1.78}, "change_in_work_of_separation_eV_per_guest": {"r²SCAN": -0.55, "PBEsol": -0.39, "RPBE": -0.53}, "at_this_coverage": {"r²SCAN": {"J_m2": -0.08, "percent_of_the_clean_work": -2.1}}, "agreement": "The methods agree on the sign. In r²SCAN, PBEsol and RPBE it lowers the work of this parting, which isn't the easiest. They span 0.16 eV, or 29% of the largest."}, "with_the_guest_on_the_face_of_the_other_material": {"form": "added, 1.2 Å beyond the outermost plane of the face of AlN", "r²SCAN": {"guest_to_neighbours_A": {"N": [1.02]}, "largest_move_of_the_host_A": 0.22, "guest_Bader_charge_e": 0.35, "change_in_work_function_eV": -0.15, "segregation_energy_eV": -3.1}, "change_in_work_of_separation_eV_per_guest": {"r²SCAN": -1.87, "PBEsol": -2.01, "RPBE": -1.95}, "at_this_coverage": {"r²SCAN": {"J_m2": -0.26, "percent_of_the_clean_work": -7.2}}, "agreement": "The methods agree on the sign. In r²SCAN, PBEsol and RPBE it lowers the work of separation of the interface. They span 0.14 eV, or 7% of the largest."}, "notes_on_the_results": {"doubts": ["In r²SCAN, PBEsol and RPBE, on the faces, the cell without the guest is magnetic, and the guest can change its moments.", "The clean Al3Sc parts more easily within itself, so this isn't where the joint would break, and its own atoms may also gain by staying on the other face.", "So its faces are metastable, and the value of a guest that disturbs them is unsure by up to about 1.0 eV."]}}, "structure": {"about": "The lowest form at the interface, relaxed in r²SCAN, in Å, from the guest outwards. The interface is normal to z.", "cell": [[11.558, 0.0, 0.0], [-5.779, 10.01, 0.0], [0.389, -1.811, 26.69]], "atoms": "H 0.00 0.00 0.00; Sc -1.18 -1.47 -0.51; Sc 1.90 -0.47 -0.17; Sc -0.72 1.83 -0.17; N -0.41 1.69 1.93; N -1.28 -1.45 1.76; Al 0.25 0.89 -2.57; N 1.87 -0.61 1.95; Al -1.71 0.33 2.36; Al 1.37 1.17 2.44; Al 0.49 -1.92 2.35; Al 1.49 -1.57 -2.63; Al -2.45 1.00 -2.43; Al 1.25 -3.52 -0.04; Al -3.75 0.75 -0.11; Al 3.03 2.47 0.00; N -3.51 0.88 1.84; Al 3.18 1.10 -2.37; N 2.74 2.43 1.92; N 0.96 -3.75 1.86; Al -0.84 3.47 2.46; Al -2.57 -2.72 2.37; Al -1.20 3.58 -2.38; Al 3.62 -1.15 2.48; Al 0.05 -3.88 -2.35; Sc 1.66 3.64 -2.29; N -1.72 0.35 4.28; N 1.39 1.17 4.34; Al 0.21 4.70 0.00; N 0.50 -1.94 4.28; Al 4.90 0.23 0.00; Al -4.02 -1.31 -2.55; Al -1.20 0.21 -4.80; Al -2.59 4.27 -0.01; Al 4.13 -3.00 0.02; Al -2.70 -3.64 -2.40; Al -0.40 1.65 4.84; N -2.62 3.99 1.91; N 0.49 4.74 1.93; Sc 1.71 0.26 -4.88; Al 1.81 -0.64 4.83; Al -1.27 -1.43 4.84; Al -2.17 -4.74 -0.11; Sc 4.48 -1.40 -2.42; N -4.38 -2.22 1.94; Al 0.15 -2.25 -4.81; Al -3.92 2.68 2.41; N 4.96 0.10 1.94; N -2.15 -4.55 1.82; Al 2.27 4.22 2.41; N 4.06 -2.94 1.98; Al -4.83 -0.42 2.43; Al 2.98 -3.90 -2.35; Al 4.52 1.90 2.44; Al 0.23 2.75 -4.77; Al -0.36 -5.03 2.39; Al 2.72 -4.23 2.45; N -0.84 3.46 4.36; N -2.58 -2.73 4.29; N 3.63 -1.15 4.40; Sc -4.09 3.53 -2.33; Al -2.65 -2.21 -4.80; Al -3.47 0.89 4.85; Al 2.72 2.45 4.86; Al -2.65 2.75 -4.75; Al 3.08 -2.25 -4.82; Al -5.56 1.10 -2.37; Al 0.94 -3.72 4.85; Al 3.09 2.78 -4.73; Sc -4.12 0.30 -4.81; N -3.92 2.67 4.32; Al -5.73 2.95 -0.01; N 2.29 4.24 4.31; N -4.82 -0.39 4.36; N 4.52 1.91 4.37; Al 4.56 0.26 -4.77; N -0.38 -5.01 4.30; N 2.71 -4.25 4.34; N -5.70 3.18 1.91; Al -2.61 3.97 4.87; Al -4.36 -2.22 4.83; N -0.38 1.66 6.76; Al -2.15 -4.51 4.86; Al 4.96 0.12 4.91; Al 4.05 -2.98 4.87; N 1.81 -0.64 6.74; N -1.27 -1.42 6.76; Sc -1.24 5.27 -4.74; Al 0.21 -0.59 -7.17; Al 5.83 -3.48 2.47; Al 1.66 5.29 -4.74; Al 5.96 -3.82 -2.38; Sc -1.23 1.92 -7.16; Al 1.40 1.17 7.30; Al -1.68 0.37 7.33; Sc 7.13 -2.50 -0.13; Al 0.50 -1.93 7.30; Al 1.65 1.94 -7.16; N -3.45 0.88 6.75; Al -2.68 -0.58 -7.16; N 2.71 2.47 6.76; N 0.95 -3.72 6.76; Al -5.56 2.77 -4.73; Al 3.11 -0.59 -7.18; Al -1.24 -3.10 -7.16; Sc 1.65 -3.09 -7.17; Al 6.00 -2.23 -4.80; N 5.84 -3.48 4.36; Al -0.83 3.45 7.30; Al -5.69 3.21 4.84; Al 3.54 -1.23 7.24; Al -7.01 3.58 -2.30; Al -2.60 -2.71 7.31; Al -4.15 5.26 -4.75; N -2.61 3.96 6.77; N -4.37 -2.22 6.74; Al 0.21 4.42 -7.14; N -2.16 -4.51 6.77; N 4.04 -2.99 6.77; Al -4.12 1.94 -7.15; N 4.96 0.12 6.90; Al -4.72 -0.43 7.25; Sc 4.54 1.93 -7.11; Al -3.92 2.67 7.31; Al 2.27 4.25 7.34; Al -2.68 4.42 -7.13; Al -0.37 -5.00 7.31; Al 2.71 -4.27 7.33; Al 3.09 4.42 -7.13; Al 4.55 -3.10 -7.15; Al 5.99 -0.59 -7.15; N 1.43 1.19 9.20; N -5.69 3.22 6.74; N 0.51 -1.92 9.21; N -1.67 0.37 9.27; Al 6.29 -5.28 4.88; Al 0.21 1.08 -9.53; Sc -1.24 -1.42 -9.53; Al 1.66 -1.43 -9.53; N -0.83 3.45 9.19; N 3.59 -1.17 9.15; N -2.61 -2.70 9.21; Al -2.68 1.09 -9.52; Al -0.33 1.70 9.81; Al 5.83 -3.48 7.30; Sc -7.04 5.24 -4.75; Al 1.84 -0.61 9.80; Al -1.27 -1.45 9.80; Al 3.11 1.08 -9.51; Al -5.57 4.42 -7.13; Al -1.24 3.59 -9.52; Al 0.20 -3.92 -9.52; Sc 1.64 3.58 -9.52; Al -7.07 2.02 7.25; N -4.79 -0.41 9.15; N -3.92 2.64 9.20; Al 4.96 0.12 9.09; N 2.26 4.27 9.27; Al -3.48 0.86 9.83; Al -4.12 -1.41 -9.52; Al 2.74 2.46 9.82; N -0.38 -5.02 9.21; Al 0.93 -3.72 9.80; N 2.71 -4.28 9.26; N 6.29 -5.27 6.78; Al -2.68 -3.92 -9.52; Sc 4.56 -1.43 -9.53; Al 3.11 -3.92 -9.52; Sc 7.43 -3.09 -7.17; Al -2.59 3.91 9.81; Al -4.41 -2.21 9.80; Sc -4.12 3.60 -9.52; Al -2.14 -4.49 9.80; Al 4.03 -2.96 9.82; Al -5.56 1.09 -9.50; N 5.80 -3.46 9.20; N -7.05 1.95 9.15; Al -5.68 3.18 9.81; Al 5.99 -3.93 -9.52; Al -1.23 0.24 -11.90; Sc 1.66 0.21 -11.87; Al 0.20 -2.25 -11.91; Al 0.21 2.74 -11.92; Al -7.02 3.59 -9.50; Al -2.67 -2.25 -11.91; Sc -0.90 0.11 12.45; Al -2.69 2.77 -11.90; Al 3.13 -2.26 -11.90; Sc -4.10 0.27 -11.86; Al 3.08 2.74 -11.87; Al 2.04 0.05 12.42; Al 0.61 -2.40 12.35; Al 0.56 2.57 12.39; Al 4.57 0.24 -11.87; Al 6.22 -5.25 9.80; Al -2.29 -2.38 12.35; Al -2.30 2.66 12.38; Al -3.77 0.14 12.45; Sc -1.23 5.26 -11.86; Al 1.64 5.23 -11.90; Al 3.54 -2.39 12.45; Al 3.48 2.56 12.45; Al -0.85 -4.91 12.35; Al -5.57 2.77 -11.86; Sc 4.93 0.10 12.54; Sc 2.07 -4.86 12.45; Al 6.01 -2.25 -11.92; Al -4.14 5.26 -11.92; Al -5.22 2.63 12.42; Al 6.43 -2.37 12.42; Al 4.99 -4.91 12.38; Sc -7.05 5.26 -11.86; Sc 7.86 -4.95 12.44"}, "notes_on_the_results": {"doubts": ["The clean interface is only metastable. "]}, "run_times": ["relaxations with the learned potential PET-MAD, which propose the guest's sites, 4 runs (108 to 212 atoms): 119 to 616 s each on 16 vCPUs (AMD EPYC, Intel Xeon).", "r²SCAN relaxation, 13 runs (108 to 213 atoms): 79 to 392 s each on 8 vCPUs (AMD EPYC, Intel Xeon).", "r²SCAN single point, with a search for lower electronic states, in the DFT code, 3 runs (108 to 109 atoms): 247 to 416 s each on 8 vCPUs (AMD EPYC).", "PBEsol stresses of the perfect crystal, for its lattice, in the DFT code (4 atoms): 5 s on 16 vCPUs (AMD EPYC).", "PBEsol single point, with a search for lower electronic states, in the DFT code, 2 runs (108 to 109 atoms): 119 to 137 s each on 8 vCPUs (AMD EPYC).", "RPBE stresses of the perfect crystal, for its lattice, in the DFT code (4 atoms): 5 s on 16 vCPUs (AMD EPYC).", "RPBE single point, with a search for lower electronic states, in the DFT code, 2 runs (108 to 109 atoms): 141 to 166 s each on 8 vCPUs (AMD EPYC).", "r²SCAN single point, with a search for lower electronic states, in the DFT code, 7 runs (212 to 213 atoms): 586 to 846 s each on 16 vCPUs (AMD EPYC, Intel Xeon).", "PBEsol single point, with a search for lower electronic states, in the DFT code, 3 runs (212 to 213 atoms): 20 to 82 s each on one H200.", "RPBE single point, with a search for lower electronic states, in the DFT code, 3 runs (212 to 213 atoms): 22 to 90 s each on one H200.", "r²SCAN relaxation (212 atoms): 701 s on 16 vCPUs (AMD EPYC).", "r²SCAN relaxation, 8 runs (212 to 213 atoms): 31 to 51 s each on one H200.", "r²SCAN single point, with a search for lower electronic states, in the DFT code, 4 runs (212 to 213 atoms): 116 to 137 s each on one H200.", "PBEsol single point, with a search for lower electronic states, in the DFT code, 3 runs (213 atoms): 683 to 1,483 s each on 32 vCPUs (AMD EPYC, Intel Xeon).", "RPBE single point, with a search for lower electronic states, in the DFT code, 3 runs (213 atoms): 856 to 2,168 s each on 32 vCPUs (AMD EPYC, AMD EPYC 9755, Intel Xeon)."]}